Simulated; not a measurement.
{"material": "amorphous Ge₃₀As₇S₃₅Te₂₈", "nominal_atomic_percent": {"As": 7.0, "Ge": 30.0, "S": 35.0, "Te": 28.0}, "how_its_cells_were_made": "A learned potential (a NEP) cooled 6 melts of about 100 atoms (starting temperature 1200 K) at 0.7 K/ps, under 0.3 GPa, and another, PET-MAD, annealed them. VASP, in r²SCAN+rVV10 without spin, then relaxed each glass's atoms and volume at 0 K. The melts were cooled under a load, which was chosen to bring six trial glasses near their measured densities. So fast a quench leaves more disorder than a real glass has, and the composition may really crystallise or unmix.", "cell": "Number 6 of 6. One cell's values scatter about the glass's.", "atoms_in_the_cell": {"As": 8, "Ge": 30, "S": 35, "Te": 28}, "structure": {"method": "A learned potential's quench, last relaxed in r²SCAN+rVV10 by our DFT code.", "cubic_cell_side_angstrom": 14.313, "positions_angstrom": {"As": [[13.74, 3.29, 11.28], [5.57, 10.49, 13.36], [14.03, 8.66, 1.0], [6.5, 12.82, 12.8], [8.4, 3.45, 13.06], [0.46, 6.56, 14.01], [7.38, 9.39, 12.02], [2.54, 7.47, 13.05]], "Ge": [[11.47, 1.31, 13.1], [12.31, 1.09, 2.49], [7.92, 9.1, 3.43], [9.13, 4.94, 9.1], [1.33, 3.37, 4.0], [1.54, 8.81, 2.66], [4.73, 13.17, 5.62], [11.51, 13.67, 5.22], [12.72, 11.69, 13.32], [4.7, 10.5, 3.09], [9.52, 2.13, 4.24], [5.21, 0.99, 0.06], [10.42, 6.91, 2.94], [6.23, 3.35, 3.78], [6.5, 7.04, 11.84], [6.64, 11.45, 8.01], [7.8, 7.18, 0.66], [2.53, 5.99, 11.11], [0.39, 9.49, 5.93], [1.36, 9.25, 11.68], [8.64, 12.69, 9.88], [13.92, 6.41, 4.38], [3.11, 1.92, 6.62], [3.8, 10.14, 6.72], [0.48, 3.03, 0.24], [13.19, 5.54, 10.39], [8.24, 1.05, 7.32], [8.23, 6.89, 6.0], [6.05, 3.98, 6.31], [0.07, 0.33, 7.21]], "S": [[13.98, 4.41, 5.3], [9.43, 14.21, 4.49], [8.46, 6.93, 8.24], [6.72, 13.71, 0.55], [1.73, 6.96, 3.91], [11.52, 2.84, 3.63], [12.91, 13.5, 3.52], [11.43, 11.11, 0.53], [5.38, 9.64, 8.2], [10.0, 5.95, 4.93], [9.12, 2.98, 6.25], [13.16, 7.86, 5.9], [6.14, 6.18, 13.88], [9.56, 5.85, 1.14], [8.59, 10.73, 8.71], [12.57, 6.37, 2.52], [8.07, 9.09, 5.65], [0.12, 1.79, 2.24], [8.66, 8.91, 13.82], [10.03, 9.1, 2.7], [3.22, 12.28, 7.0], [12.28, 1.0, 6.52], [6.88, 10.87, 2.58], [2.07, 8.93, 7.35], [6.43, 13.16, 9.43], [6.7, 12.15, 5.86], [4.46, 9.17, 4.83], [0.95, 10.49, 4.03], [8.07, 2.74, 2.65], [3.52, 9.27, 1.6], [6.2, 6.17, 5.57], [5.12, 0.96, 6.15], [1.18, 5.04, 1.24], [6.79, 7.35, 2.65], [1.44, 1.22, 5.26]], "Te": [[13.58, 14.13, 12.56], [1.97, 3.56, 12.04], [11.16, 11.28, 6.1], [9.04, 12.25, 12.42], [3.75, 12.9, 3.24], [4.14, 1.97, 2.36], [0.32, 2.76, 8.5], [12.43, 7.39, 12.12], [4.9, 6.15, 9.97], [11.66, 4.76, 8.37], [12.17, 11.33, 10.78], [2.83, 1.86, 9.21], [2.88, 14.2, 13.7], [10.97, 8.87, 10.28], [10.38, 14.23, 8.76], [3.38, 4.42, 6.13], [13.53, 11.21, 7.42], [12.3, 3.77, 13.71], [10.37, 0.39, 0.91], [0.91, 6.48, 9.11], [9.65, 1.9, 11.22], [4.69, 4.65, 2.1], [3.09, 13.27, 11.14], [5.93, 2.63, 12.45], [7.43, 2.94, 9.2], [0.83, 10.67, 13.96], [8.91, 5.72, 11.65], [3.86, 10.54, 11.34]]}}, "density": {"method": "The volume that VASP's r²SCAN+rVV10 gave after the learned potential's quench.", "known_error": "It was about 4% under the measured density in 32 chalcogenide glasses and films.", "g_per_cm3": 4.23}, "thermal_conductivity": {"method": "Calculated by the harmonic theory of Allen and Feldman, in r²SCAN+rVV10 without spin, by our plane-wave PAW DFT code. That relaxed the cell's atoms again at its volume, to 0.003 eV/Å, and found its force constants by perturbation theory, at 300 eV and Γ. They were interpolated to 4×4×4 wavevectors, with the long-ranged forces of the Born charges. A mode's diffusivity sums its couplings to the others by the heat flux, and we gave that sum's delta function a Gaussian's standard deviation of 0.45 meV, which is four spacings of the lower half of the modes. The modes have Bose–Einstein statistics, and the structure is frozen at every temperature. Anharmonicity, the long free paths of sound waves, any electrons' heat and a film's interfaces are left out.", "known_error": "It usually reads low, and it failed its check on changes. For about 35 chalcogenide glasses and films at room temperature, it gave a median of about 0.75 of the measured value, and 0.6 to 1.15 for eight in ten. Most bulk selenides read about 0.7, as did Ge₂Sb₂Te₅, the best-measured film, while one laboratory's films and two Te-rich glasses mostly read high. It followed the changes among bulk Ge–Ga–Se glasses, but among like tellurides it did worse than assuming none. Other temperatures are unchecked, and many such glasses soften or crystallise below 600 K.", "at_300_k_w_per_m_k": 0.16, "along_x_y_and_z_at_300_k_w_per_m_k": [0.168, 0.152, 0.161], "by_temperature_w_per_m_k": {"100 K": 0.14, "150 K": 0.151, "200 K": 0.156, "250 K": 0.159, "300 K": 0.16, "400 K": 0.162, "500 K": 0.163, "600 K": 0.163}}, "dielectric_response": {"method": "Perturbation theory in r²SCAN+rVV10 by our DFT code, on one shifted k-point, with the ions' part from the harmonic modes at Γ. One soft mode can dominate that part in a cell.", "known_error": "These weren't checked against measurements, and defect levels in a quenched cell's gap can inflate them. In 99 chalcogenide cells the electronic constant was a median 6% above that of a method in VASP, and the static one 9%. In this cell, the program warned that the k-points may be too few for this response.", "electronic_dielectric_constant": 9.66, "static_dielectric_constant": 15.7, "mean_born_charges_e": {"As": 0.67, "Ge": 2.55, "S": -1.78, "Te": -0.7}}, "run_times": ["r²SCAN+rVV10 relaxation, perturbation theory with a field and Allen–Feldman sums in our DFT code (101 atoms): 776 s on 16 vCPUs (AMD EPYC)."]}